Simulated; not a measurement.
{"formula": "ReS2O9Cl", "space_group": "P-1", "property": "band gap", "method": {"name": "HSE06, without phonons or spin–orbit coupling, but for the values that name the coupling", "program": "dft", "known_error": "In our tests on crystals of molecules or rare-gas atoms, HSE06's gap was 2 to 4.6 eV narrower than our G₀W₀'s and 3.8 narrower than one measured band gap, though 0.3 above one edge of absorption."}, "notes": ["HSE06's band edges were sought on its k-mesh, at points where the ground state's bands lie at or near their edges, and where its own levels pointed to a narrower gap. So a place that symmetry doesn't fix is usually taken from those bands, and is only rough.", "The change that spin–orbit coupling makes to the gap is from HSE06 made self-consistent with it.", "Coordinates of k are in the reciprocal axes of the conventional cell."], "structure": {"cell": {"a": 7.004, "b": 7.613, "c": 7.913, "alpha": 89.09, "beta": 79.83, "gamma": 67.65}, "sites": [["Re", "2i", 0.2348, 0.2967, 0.1928], ["S", "2i", 0.0913, 0.2617, 0.6279], ["S", "2i", 0.3482, 0.6519, 0.2774], ["Cl", "2i", -0.0078, 0.1783, 0.1811], ["O", "2i", 0.0323, 0.466, 0.67], ["O", "2i", 0.1231, 0.754, 0.4098], ["O", "2i", 0.1659, 0.1396, 0.7586], ["O", "2i", 0.223, 0.2052, 0.457], ["O", "2i", 0.2227, 0.4103, 0.0091], ["O", "2i", 0.319, 0.715, 0.1102], ["O", "2i", 0.3782, 0.4413, 0.2894], ["O", "2i", 0.4535, 0.1005, 0.1448], ["O", "2i", 0.4925, 0.6856, 0.3635]], "relaxed_in": "r²SCAN+rVV10", "starting_structure": "a calculated one from the Materials Project"}, "values": {"band_gap_eV": 4.02, "gap_type": "indirect, but nearly direct", "valence_top_at": "near k = (0.17, 0.03, −0.22)", "conduction_bottom_at": "near k = (0.37, 0.6, −0.33)", "least_direct_gap_eV": 4.03, "least_direct_gap_at": "near k = (−0.27, 0.33, 0.41)", "band_gap_with_spin_orbit_eV": 3.95, "least_direct_gap_with_spin_orbit_eV": 3.96}, "ground_state": {"method": "r²SCAN+rVV10", "program": "dft", "energy_above_hull_meV_per_atom": 0, "band_gap_eV": 2.89, "band_gap_with_spin_orbit_eV": 2.83, "magnetic_order": "none"}, "run_times": {"this_property": ["HSE06 single point with band energies (26 atoms, 36 k-points, bands at 9 k-points): 31 s on 32 vCPUs (AMD EPYC).", "HSE06 single point with band energies (26 atoms, 12 k-points, bands at 3 k-points): 19 s on 16 vCPUs (AMD EPYC).", "HSE06+SOC single point with band energies (26 atoms, 12 k-points, bands at 3 k-points): 87 s on 32 vCPUs (AMD EPYC).", "Together these used 68 vCPU-minutes."]}}